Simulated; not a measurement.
{"formula": "Cu2MnGeSe4", "space_group": "Pmn2_1", "property": "infrared spectrum", "method": {"name": "r²SCAN, from the harmonic vibrations at Γ and the Born charges, with those charges from Berry phases, and with the electronic permittivity in PBEsol+U (U = 3.9 eV on Mn)", "program": "dft", "known_error": "In our tests of r²SCAN on 200 measured infrared and Raman lines of 41 crystals, half of the frequencies were within 1.6% and nine in ten within 7%, soft ones worst, but no intensity was compared with a measurement; none of those tests was on a magnet."}, "notes": ["By symmetry, the optical modes are 10A2, seen in Raman spectra alone; and 13A1 + 9B1 + 13B2, seen in both Raman and infrared spectra.", "Only a few kinds of bond are examined in naming a mode's motion, so it may also stretch others.", "The magnetic order has less symmetry than the atoms, and the modes are averaged over its domains, so any splitting that it causes is left out.", "The lines are at their harmonic, transverse frequencies. Stability away from Γ wasn't calculated. Intensities are areas, averaged over directions and for a mole of the formula as it's written. A relative one has the largest as 100, and is null where symmetry forbids the line. Brackets give the direction of the field that is absorbed. Only the main shares of the kinetic energy are given.", "The remaining notes are on the crystal's structure and ground state.", "r²SCAN can choose the wrong magnetic order, or give one to a crystal that really has none."], "caution": "Some of these results are doubtful; see the notes after them.", "structure": {"cell": {"a": 7.981, "b": 6.835, "c": 6.551}, "sites": [["Cu", "4b", 0.2489, 0.173, 0], ["Mn", "2a", 0, 0.3419, 0.4932], ["Ge", "2a", 0, 0.671, 0.9933], ["Se", "2a", 0, 0.3377, 0.881], ["Se", "2a", 0, 0.6884, 0.3602], ["Se", "4b", 0.241, 0.8423, 0.8661]], "relaxed_in": "r²SCAN", "starting_structure": "a calculated one from the Open Quantum Materials Database"}, "values": {"infrared_active_lines": 35, "strongest_line_cm-1": null}, "ground_state": {"method": "r²SCAN", "program": "dft", "energy_above_hull_meV_per_atom": 12, "magnetic_order": "antiferromagnetic"}, "notes_on_the_results": {"notes": ["Those differ slightly, which adds to the error of any difference between the runs, and can by itself fail a check.", "HSE06 gave no electronic permittivity. One of its runs stopped before its end. So PBEsol stood in for HSE06, with a U of 3.9 eV on Mn. In our tests PBEsol+U's value was 8 to 34% above HSE06's in seven magnets, and 81% in one with a narrow gap, so it doesn't compare well with another crystal's in HSE06. In PBEsol+U the least direct gap is only 0.21 eV, under our limit of 0.3 eV, below which the response to a field may not be converged. So the spectrum's numbers are only as calculated, and none but the number of lines counts as a value.", "The second strongest line, at 252 cm⁻¹, is 97% as strong as the strongest, so a small error could make them change places.", "The Born charges, as means over directions and each element's atoms, are 0.78 for Cu, 2.01 for Mn, 2.57 for Ge and −1.54 for Se. A line's dipole needn't follow from the mean Born charges, since their principal values run from −2.56 to −0.81 for Se.", "The highest longitudinal wave lies at 273 cm⁻¹.", "The remaining notes are on the crystal's structure and ground state.", "Without a U, the gap in r²SCAN of a compound with moments on an open d shell can be several times too narrow."]}, "run_times": {"this_property": ["r²SCAN finite-difference Γ-point phonons with their ground state (32 atoms, 54 k-points, spin-polarised): 4.9 h on 16 vCPUs (AMD EPYC).", "r²SCAN single point with Berry-phase polarisation, 49 runs (32 atoms, 96 k-points, spin-polarised): 15 to 55 min each on 16 vCPUs, summing to 24 h.", "HSE06 single point (32 atoms, 16 k-points, spin-polarised): 4.2 min on 16 vCPUs (AMD EPYC).", "HSE06 DFPT permittivity and Born charges with their ground state, unfinished (32 atoms, 16 k-points, spin-polarised): 20 h on 32 vCPUs (AMD EPYC).", "PBEsol+U single point, 2 runs (32 atoms, 16 k-points, spin-polarised): 59 to 60 s each on 4 vCPUs (AMD EPYC).", "PBEsol+U single point (32 atoms, 54 k-points, spin-polarised): 44 s on 16 vCPUs (AMD EPYC).", "PBEsol+U search for the lowest filling of the orbitals (32 atoms, 9 k-points, spin-polarised, light settings): 68 s on 4 vCPUs (AMD EPYC).", "PBEsol+U single point with band energies, 4 runs (32 atoms, 54 k-points, spin-polarised): from 49 s (bands at 5 k-points) to 3.2 min (bands at 88 k-points) on 16 vCPUs (AMD EPYC), summing to 5.8 min.", "PBEsol+U DFPT permittivity and Born charges with their ground state (32 atoms, 54 k-points, spin-polarised): 2.8 h on 32 vCPUs (Intel Xeon).", "PBEsol+U DFPT permittivity and Born charges with their ground state (32 atoms, 240 k-points, further k-points of its own for the field's response, spin-polarised): 20 min on 32 vCPUs (AMD EPYC).", "Together these used 1199 vCPU-hours."]}}